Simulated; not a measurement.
{"formula": "KV(SO4)2", "space_group": "C2/m", "property": "quasiparticle band gap", "method": {"name": "G₀W₀ from r²SCAN, without phonons or spin–orbit coupling, but for the values that name the coupling", "program": "VASP 6.6.1", "known_error": "In our tests on 16 magnetic insulators of 3d metals, G₀W₀ from r²SCAN missed the measured gap, mostly an optical one, by 0.35 eV on average and by 1.1 at worst, and was usually too narrow."}, "notes": ["The d orbitals of V are filled as in the ground state, but neither r²SCAN nor G₀W₀ has a U.", "Whether the gap is direct is judged in the zone of the magnetic cell, which is twice as large as the crystal's primitive cell and folds its bands.", "Excitations within a partly filled d shell can absorb light far below this gap.", "VASP gives the quasiparticle levels, in the ground state's magnetic order, and our own scripts extrapolate them in k-points and basis and interpolate them between k-points.", "The remaining notes are on the crystal's structure and ground state.", "r²SCAN+U can choose the wrong magnetic order, or give one to a crystal that really has none."], "caution": "Some of these results are doubtful; see the notes after them.", "structure": {"cell": {"a": 8.212, "b": 5.167, "c": 7.846, "beta": 94.23}, "sites": [["K", "2a", 0, 0, 0], ["V", "2c", 0, 0, 0.5], ["S", "4i", 0.3711, 0, 0.7011], ["O", "4i", 0.2421, 0, 0.5611], ["O", "4i", 0.3128, 0, 0.8705], ["O", "8j", 0.0225, 0.2673, 0.3186]], "relaxed_in": "r²SCAN+U (U = 1 eV on V)", "starting_structure": "a calculated one from the Materials Cloud three-dimensional crystals database, as copied in the data set Massive Atomic Diversity"}, "values": {"band_gap_eV": 3.19, "gap_type": "direct, or nearly so", "least_direct_gap_eV": 3.19, "numerical_error_eV": 0.24, "band_gap_with_spin_orbit_eV": 3.2, "band_gap_in_r²SCAN_eV": 0.95, "quasiparticle_weight_at_valence_top": 0.73, "quasiparticle_weight_at_conduction_bottom": 0.7}, "ground_state": {"method": "r²SCAN+U", "program": "our DFT code", "energy_above_hull_meV_per_atom": 0, "band_gap_eV": 1.56, "magnetic_order": "antiferromagnetic", "kind_of_order_is_decided_in_this_method": false}, "notes_on_the_results": {"notes": ["Other k-points, in another valley or along a flat band, lie so near an edge in energy that whether the gap is direct is too close to tell.", "By their charge within the atoms' spheres, the states at the top are 68% V d and 20% O p, and those at the bottom 77% V d. In these runs r²SCAN's own gap is 0.95 eV. The electrons' permittivity ε∞, in the RPA on r²SCAN's orbitals, is 2.6 on the finest mesh. The quasiparticles' weights Z are 0.73 at the top and 0.70 at the bottom.", "Convergence: meshes of 8 and 12 k-points, with the screening and the empty bands cut off at 100 eV, put the two edge states 3.33 eV apart. Extrapolating the mesh changes that by −0.02 eV, and extrapolating the basis by −0.12 eV. These steps are numerical, and only their sum is G₀W₀'s gap. The basis's effect was found on a coarse mesh, in the chemical cell with parallel spins, with cutoffs of up to 340 eV, and carried to these states by a fit on their orbitals. The gap's numerical error is about ±0.24 eV, mostly from the basis.", "With spin–orbit coupling and the spins along c, the gap is 3.20 eV. The shifts are those of like states in self-consistent r²SCAN+U, at the edges' k-points and others near them in energy. That run has a U of 4 eV, starts from the collinear filling of the d orbitals, and tries no other.", "The remaining notes are on the crystal's structure and ground state.", "The magnetic order is undecided, since the lowest states are too close to rank with confidence.", "The gap depends on the order: in r²SCAN+U and on the same k-points, another state, with a net moment of 2.0 μB per formula unit, has a gap that is 0.38 eV narrower."]}, "run_times": {"this_property": ["Our DFT code, r²SCAN+U single point with band energies (24 atoms, 128 k-points, bands at 5 k-points, spin-polarised): 19 s on 16 vCPUs (Intel Xeon)."]}}